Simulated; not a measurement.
{"formula": "MnNi7Bi2As2", "space_group": "I4/mmm", "property": "magnetic ground state among collinear orders", "method": {"name": "r²SCAN", "program": "dft", "known_error": "On metals of V to Ni other than oxides and halides in our tests, it told rightly whether a magnet has a net moment or is an antiferromagnet in 82 of 96, made strong magnets' net moments 14% too large on average, and gave moments to 13 of 22 that have no magnetic order. Its competing phases and elements may have used any of our builds. Put on one zero, their energies agreed within 0.13 meV per atom in nine of ten, but about one magnetic run in fifty ended in another state."}, "notes": ["The moments are spins alone, and a site's is that within a sphere whose radius is about 0.4 of its atom's shortest bond.", "A label such as Ni1 counts that element's sites, in the structure's order.", "The values with spin–orbit coupling rest on a further run, with no atom moved and the spins started along c. All the others leave it out.", "The polarisation is averaged over about 0.1 eV.", "Moments that are too large can reverse the polarisation's sign, as they do in iron.", "In our tests r²SCAN made most magnetic metals' net moments too large, a few by over half. A weak moment can be several times too large, and even a large one may not be real."], "caution": "Some of these results are doubtful; see the notes after them.", "structure": {"cell": {"a": 3.664, "c": 28.193}, "sites": [["Mn", "2a", 0, 0, 0], ["Ni", "2b", 0, 0, 0.5], ["Ni", "4e", 0, 0, 0.3073], ["Ni", "8g", 0, 0.5, 0.0615], ["Bi", "4e", 0, 0, 0.2092], ["As", "4e", 0, 0, 0.3887]], "relaxed_in": "r²SCAN", "starting_structure": "a calculated one from the Alexandria database"}, "values": {"magnetic_order": "ferromagnetic", "kind_of_order_is_decided_in_this_method": true, "net_moment_μB_per_formula_unit": 4.26, "magnetisation_T": 0.26, "site_moments_μB": {"Mn": 3.64, "Ni1": 0.36, "Ni3": 0.14, "As": -0.03}, "spin_polarisation_at_fermi_level_percent": 14, "with_spin_orbit": {"sizes_of_spin_moments_μB": {"Mn": 3.64, "Ni": {"from": 0.0, "to": 0.35}}, "net_spin_moment_μB_per_formula_unit": 4.25}, "without_it_on_the_same_k_points": {"sizes_of_spin_moments_μB": {"Mn": 3.64, "Ni": {"from": 0.0, "to": 0.35}}, "net_spin_moment_μB_per_formula_unit": 4.26}, "list_of_orders": [{"order": "parallel spins", "energy_meV_per_magnetic_atom": 0}, {"order": "spins opposed in none of the Mn–Mn pairs at 3.66 Å and all at 14.33 Å", "energy_meV_per_magnetic_atom": 1.8}, {"order": "spins opposed in 1/4 of the Mn–Mn pairs at 3.66 Å and 1/4 at 14.33 Å", "energy_meV_per_magnetic_atom": 102}, {"order": "spins opposed in half of the Mn–Mn pairs at 3.66 Å and half at 14.33 Å", "energy_meV_per_magnetic_atom": 142}, {"order": "spins opposed in all of the Mn–Mn pairs at 3.66 Å and half at 14.33 Å", "energy_meV_per_magnetic_atom": 162}]}, "ground_state": {"method": "r²SCAN", "program": "dft", "energy_above_hull_meV_per_atom": 96}, "notes_on_the_results": {"notes": ["By their coarse meshes of k-points, the list's energies can be several meV off.", "This is the lowest state found from six collinear starts. The list's distances and energies, per Mn, are from rougher runs with fewer k-points, on the structure relaxed from parallel spins. With the full k-points, and relaxed only where that promised a gain, the best other state lies 7.5 meV per Mn higher."]}}